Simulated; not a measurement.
{"material": "amorphous SiO₂/largely crystalline HfO₂ with an oxide layer of 75% Ca and 25% Ti", "family": "dipole layers between amorphous silica and largely crystalline hafnia", "design": {"dopant": "Ti", "codopant": "Ca", "share": 75}, "added_cations_1e14_per_cm2": {"Ca": 5.44, "Ti": 1.81}, "method": "Learned potentials made this structure. NEP89 quenched the two films, and PET-MAD relaxed them, and then, with every mass set to 25 u, melted the middle of the stack at 5000 K, held it at 3200 K for 4.5 ps, cooled it to 1400 K in 9 ps and then to 100 K, and relaxed it. r²SCAN at 500 eV (PAW, Γ point, dipole correction) then relaxed it for up to 12 steps, towards 0.12 eV/Å. Atoms tagged 0 stayed where the potentials put them, and those tagged 2 moved as one body. The undoped stacks' and crystalline oxides' values were calculated beforehand in the DFT code, with the same PAW files. A threshold shift is the vacuum step of a blank, which is the same stack with a layer of HfO₂, less this stack's.", "check_against_measurements": "This method missed its check: for six elements, differences between mean shifts were 0.32 V off, where 0.25 was allowed and predicting no change gives 0.44. That supports a large change's direction, and not its size. The other quantities are unchecked. No measured shift was compared for Ca. Measured with Ti alone, in other stacks: about +0.25 V for 1 nm of its oxide (Maeng et al., Applied Physics Letters 96, 082905, 2010).", "limits": "There is no silicon channel, gate metal or fixed charge, and the layer was put at the interface by hand. The potentials have no explicit long-range electrostatics. PET-MAD's energies favour large dipoles more than r²SCAN's do, so it probably exaggerates differences between layers. The slab's free faces can set its gap. The melt's height is fixed by an assumed volume for each oxide, which the added thickness mostly repeats.", "note": "This is one small glass. Its step scatters from glass to glass by 0.6 to 1.2 V, depending on the layer, so only the mean of many is a prediction. A state's shares are as the DFT code divides it among the atoms, and another division would give other shares.", "zero_of_the_shifts": "The blank only adds HfO₂ to HfO₂, which should shift nothing, yet its vacuum step lies 0.26 ± 0.05 V from that of the stack with no layer, for an unknown cause. So the zero of these shifts is unsure by about that much, and those from the blank were mostly more negative than the measured ones.", "threshold_shift_of_all_cells_V": {"mean": -0.563, "standard_error": 0.072, "cells": 128, "mean_from_the_stack_with_no_layer": -0.298}, "r2SCAN": {"vacuum_step_hafnia_less_silica_eV": -1.036, "slab_gap_eV": 2.83, "highest_filled_state_shares": {"O": 0.94, "Si": 0.0, "Hf": 0.06, "Ca": 0.0, "Ti": 0.0}, "lowest_empty_state_shares": {"O": 0.22, "Si": 0.02, "Hf": 0.02, "Ca": 0.01, "Ti": 0.73}, "threshold_shift_V": -0.055, "largest_force_left_eV_per_angstrom": 0.097, "dopants": {"Ca": {"effective_coordination_number": 5.04, "oxygen_bond_angstrom": 2.384, "share_of_its_oxygens_on_Si": 0.47, "share_of_its_oxygens_on_Hf": 0.7}, "Ti": {"effective_coordination_number": 4.29, "oxygen_bond_angstrom": 1.874, "share_of_its_oxygens_on_Si": 0.44, "share_of_its_oxygens_on_Hf": 0.56}}, "Si_O_Si_bridges": 41, "oxygens_on_one_Si": 14, "O_O_bonds": 0}, "structure_from_the_learned_potentials": {"cell_angstrom": [10.5, 10.5, 29.0], "elements": "O O O Si O O Si Si O O O O O O Si O O Si Si O O O Si O O Si Si Si Si O O O Si Si O O O O O O O O O Si O Si O O O O O O Si Si Si O Si O Si O Si O O Si O Si Si O O O O O O O Hf Hf O O O Hf O O O Hf O Hf Hf O O O O Hf O Hf O O Hf O Hf O Hf O O Hf O Hf O O O O O O Hf O O O O Hf Hf Hf O O O O O Hf O Hf O O O Hf Hf Hf O O Hf O Hf O O O O O O O O Ca Ca Ca Ca O O O O O O O Ti Ti Ca Ca", "tags": "010101000100110001111001111100000010100001110011001100111000000011110011212111122111122221111111211112222122122221112211222111121211211221221121111111111111111111", "positions_angstrom": [[1.491, 1.993, 8.824], [2.215, 3.951, 10.343], [9.067, 2.102, 5.318], [4.636, 8.815, 14.172], [9.126, 8.83, 7.476], [3.136, 5.564, 12.101], [10.117, 4.784, 8.2], [3.852, 3.66, 6.487], [1.049, 8.034, 7.542], [5.086, 8.62, 10.106], [8.272, 7.332, 5.475], [5.706, 0.946, 8.045], [7.52, 2.257, 9.644], [0.168, 10.271, 8.633], [5.2, 6.271, 7.102], [8.322, 10.027, 5.28], [3.523, 3.583, 8.047], [0.715, 0.846, 9.66], [2.064, 4.363, 11.882], [0.532, 4.889, 12.17], [5.963, 0.072, 12.274], [2.605, 4.09, 5.575], [10.39, 8.672, 8.478], [1.438, 10.274, 10.779], [5.476, 3.994, 16.412], [8.629, 2.267, 10.814], [7.38, 10.324, 11.579], [9.684, 5.068, 11.312], [1.323, 4.971, 5.949], [8.034, 4.657, 5.672], [4.728, 7.453, 6.096], [4.507, 6.543, 8.549], [7.152, 0.854, 8.796], [3.943, 8.838, 6.392], [2.578, 7.987, 10.284], [4.949, 4.838, 6.397], [10.02, 4.893, 9.768], [9.481, 3.463, 7.496], [6.614, 1.457, 5.599], [8.233, 0.871, 7.577], [0.058, 4.29, 5.21], [7.35, 10.244, 9.933], [2.337, 3.231, 13.027], [3.986, 7.936, 9.24], [1.112, 4.947, 7.577], [1.286, 8.006, 5.93], [10.088, 1.736, 10.412], [3.755, 1.863, 10.361], [4.82, 10.1, 5.965], [6.773, 6.34, 7.363], [8.729, 3.731, 11.604], [10.439, 8.044, 9.934], [9.26, 3.594, 5.879], [5.319, 1.043, 6.455], [2.873, 2.802, 9.37], [3.485, 2.165, 15.042], [6.195, 4.203, 14.938], [9.29, 6.03, 7.56], [9.034, 8.709, 5.851], [0.013, 8.662, 5.202], [8.076, 6.075, 6.479], [2.578, 8.879, 5.541], [1.52, 6.485, 5.452], [8.101, 0.973, 5.954], [3.935, 10.289, 13.998], [1.19, 8.608, 10.852], [9.333, 7.892, 12.467], [8.979, 6.447, 11.736], [3.565, 8.89, 7.971], [4.25, 2.17, 6.059], [5.22, 5.203, 14.084], [8.174, 1.252, 11.999], [6.999, 5.376, 23.092], [1.15, 9.922, 14.784], [4.287, 5.613, 23.192], [4.317, 10.483, 19.273], [2.685, 3.793, 16.991], [6.596, 3.651, 19.637], [8.923, 1.129, 14.904], [4.403, 1.71, 23.231], [8.311, 0.261, 23.234], [1.215, 1.61, 16.15], [6.228, 6.831, 16.786], [4.283, 7.31, 17.16], [2.058, 3.716, 19.749], [7.068, 7.303, 22.406], [1.505, 3.569, 21.623], [5.365, 7.326, 23.625], [0.085, 3.493, 23.211], [4.32, 7.879, 12.884], [0.7, 9.219, 17.116], [9.293, 4.777, 16.685], [0.491, 8.197, 12.283], [7.823, 7.709, 15.65], [8.284, 1.516, 20.759], [6.337, 2.774, 14.173], [9.661, 9.083, 23.027], [2.228, 6.931, 17.307], [1.902, 3.59, 15.121], [6.164, 8.824, 14.719], [10.028, 0.22, 16.228], [8.127, 8.061, 23.798], [8.414, 6.186, 21.261], [9.277, 5.113, 22.786], [5.794, 1.96, 21.798], [1.528, 8.508, 18.707], [2.817, 2.119, 22.15], [4.997, 5.4, 21.377], [10.256, 7.937, 19.368], [2.433, 5.025, 22.629], [3.082, 0.002, 23.391], [8.586, 9.016, 21.317], [6.489, 3.881, 21.644], [8.043, 5.924, 18.405], [3.701, 9.966, 21.092], [2.011, 6.707, 19.938], [10.36, 6.773, 23.272], [4.276, 8.94, 22.861], [2.338, 5.188, 18.497], [4.32, 2.224, 16.984], [4.734, 3.66, 23.706], [5.595, 0.02, 23.352], [8.122, 3.3, 22.69], [4.395, 5.618, 18.325], [7.941, 3.511, 17.531], [7.63, 1.764, 18.767], [9.091, 7.737, 14.031], [9.488, 1.805, 22.568], [2.364, 5.557, 14.684], [0.309, 0.355, 23.179], [1.81, 10.334, 19.548], [6.388, 4.917, 18.056], [6.931, 0.12, 21.726], [9.59, 6.187, 19.578], [10.42, 3.922, 15.271], [2.98, 7.353, 23.087], [1.79, 0.223, 21.658], [7.68, 4.854, 15.141], [1.397, 6.83, 21.88], [5.902, 8.774, 21.458], [0.477, 1.817, 21.038], [0.118, 5.156, 21.151], [0.939, 8.799, 21.994], [0.167, 4.972, 18.214], [3.894, 8.665, 18.491], [3.765, 7.862, 15.252], [9.378, 1.164, 17.944], [6.852, 0.479, 15.23], [4.515, 2.091, 12.888], [1.152, 1.853, 18.659], [8.724, 2.975, 13.881], [8.356, 9.08, 11.956], [3.727, 1.831, 18.82], [6.257, 0.336, 19.611], [9.457, 6.698, 16.305], [6.152, 1.454, 17.234], [3.63, 0.216, 16.81], [8.35, 9.418, 16.319], [2.536, 0.403, 15.36], [3.764, 6.222, 13.648], [0.931, 7.639, 15.385], [4.029, 10.094, 11.161]]}, "structure_after_r2SCAN": {"cell_angstrom": [10.5, 10.5, 29.0], "elements": "O O O Si O O Si Si O O O O O O Si O O Si Si O O O Si O O Si Si Si Si O O O Si Si O O O O O O O O O Si O Si O O O O O O Si Si Si O Si O Si O Si O O Si O Si Si O O O O O O O Hf Hf O O O Hf O O O Hf O Hf Hf O O O O Hf O Hf O O Hf O Hf O Hf O O Hf O Hf O O O O O O Hf O O O O Hf Hf Hf O O O O O Hf O Hf O O O Hf Hf Hf O O Hf O Hf O O O O O O O O Ca Ca Ca Ca O O O O O O O Ti Ti Ca Ca", "tags": "010101000100110001111001111100000010100001110011001100111000000011110011212111122111122221111111211112222122122221112211222111121211211221221121111111111111111111", "positions_angstrom": [[1.491, 1.993, 8.824], [2.274, 3.937, 10.375], [9.067, 2.102, 5.318], [4.766, 8.86, 14.204], [9.126, 8.83, 7.476], [3.196, 5.584, 12.14], [10.117, 4.784, 8.2], [3.852, 3.66, 6.487], [1.049, 8.034, 7.542], [5.097, 8.632, 10.096], [8.272, 7.332, 5.475], [5.706, 0.946, 8.045], [7.534, 2.251, 9.652], [0.171, 10.27, 8.635], [5.2, 6.271, 7.102], [8.322, 10.027, 5.28], [3.523, 3.583, 8.047], [0.726, 0.842, 9.664], [2.137, 4.369, 11.911], [0.586, 4.865, 12.177], [5.998, 0.05, 12.263], [2.605, 4.09, 5.575], [10.39, 8.672, 8.478], [1.441, 10.268, 10.778], [5.644, 4.037, 16.46], [8.646, 2.255, 10.826], [7.414, 10.307, 11.568], [9.735, 5.051, 11.317], [1.323, 4.971, 5.949], [8.034, 4.657, 5.672], [4.728, 7.453, 6.096], [4.507, 6.543, 8.549], [7.152, 0.854, 8.796], [3.943, 8.838, 6.392], [2.598, 7.986, 10.286], [4.949, 4.838, 6.397], [10.056, 4.889, 9.769], [9.481, 3.463, 7.496], [6.614, 1.457, 5.599], [8.233, 0.871, 7.577], [0.058, 4.29, 5.21], [7.369, 10.237, 9.922], [2.428, 3.262, 13.074], [3.994, 7.941, 9.24], [1.112, 4.947, 7.577], [1.286, 8.006, 5.93], [10.105, 1.733, 10.421], [3.768, 1.824, 10.336], [4.82, 10.1, 5.965], [6.773, 6.34, 7.363], [8.776, 3.719, 11.61], [10.459, 8.036, 9.927], [9.26, 3.594, 5.879], [5.319, 1.043, 6.455], [2.888, 2.785, 9.372], [3.645, 2.218, 15.081], [6.336, 4.246, 14.977], [9.29, 6.03, 7.56], [9.034, 8.709, 5.851], [0.013, 8.662, 5.202], [8.076, 6.075, 6.479], [2.578, 8.879, 5.541], [1.52, 6.485, 5.452], [8.101, 0.973, 5.954], [4.045, 10.324, 14.033], [1.205, 8.605, 10.844], [9.375, 7.885, 12.468], [9.038, 6.431, 11.753], [3.565, 8.89, 7.971], [4.25, 2.17, 6.059], [5.332, 5.224, 14.124], [8.198, 1.23, 12.002], [7.2, 5.445, 23.147], [1.287, 9.956, 14.839], [4.488, 5.682, 23.247], [4.506, 10.549, 19.326], [2.849, 3.85, 17.037], [6.782, 3.712, 19.687], [9.099, 1.218, 14.96], [4.604, 1.779, 23.287], [8.512, 0.33, 23.289], [1.369, 1.675, 16.176], [6.39, 6.89, 16.834], [4.448, 7.364, 17.208], [2.245, 3.782, 19.799], [7.269, 7.372, 22.461], [1.706, 3.638, 21.678], [5.566, 7.395, 23.68], [0.286, 3.562, 23.266], [4.427, 7.918, 12.922], [0.86, 9.289, 17.199], [9.462, 4.842, 16.729], [0.522, 8.199, 12.279], [7.957, 7.765, 15.696], [8.477, 1.604, 20.802], [6.485, 2.818, 14.209], [9.862, 9.152, 23.082], [2.397, 7.001, 17.364], [2.053, 3.633, 15.178], [6.297, 8.887, 14.745], [10.177, 0.288, 16.293], [8.328, 8.13, 23.854], [8.615, 6.255, 21.316], [9.478, 5.182, 22.841], [5.995, 2.029, 21.854], [1.727, 8.571, 18.767], [3.018, 2.188, 22.205], [5.198, 5.469, 21.432], [10.48, 7.969, 19.456], [2.634, 5.094, 22.684], [3.283, 0.071, 23.446], [8.787, 9.086, 21.372], [6.69, 3.95, 21.699], [8.229, 5.973, 18.446], [3.915, 10.063, 21.149], [2.244, 6.775, 19.998], [10.561, 6.842, 23.327], [4.477, 9.009, 22.916], [2.52, 5.25, 18.552], [4.484, 2.274, 17.022], [4.935, 3.729, 23.762], [5.796, 0.09, 23.407], [8.323, 3.369, 22.745], [4.57, 5.664, 18.358], [8.113, 3.571, 17.57], [7.793, 1.839, 18.827], [9.121, 7.753, 14.03], [9.689, 1.874, 22.624], [2.505, 5.618, 14.746], [0.51, 0.424, 23.234], [2.026, 10.397, 19.602], [6.567, 4.977, 18.1], [7.132, 0.189, 21.781], [9.769, 6.239, 19.63], [10.583, 3.984, 15.321], [3.181, 7.422, 23.142], [1.991, 0.292, 21.713], [7.819, 4.9, 15.188], [1.598, 6.9, 21.935], [6.103, 8.843, 21.514], [0.677, 1.884, 21.092], [0.315, 5.219, 21.2], [1.14, 8.868, 22.05], [0.346, 5.046, 18.254], [4.107, 8.724, 18.538], [3.92, 7.911, 15.299], [9.551, 1.239, 17.996], [7.034, 0.542, 15.264], [4.638, 2.104, 12.958], [1.335, 1.916, 18.725], [8.889, 3.049, 13.919], [8.401, 9.064, 11.927], [3.919, 1.901, 18.862], [6.445, 0.403, 19.667], [9.602, 6.766, 16.331], [6.315, 1.498, 17.274], [3.768, 0.273, 16.856], [8.515, 9.482, 16.326], [2.674, 0.445, 15.403], [3.876, 6.25, 13.675], [1.085, 7.69, 15.471], [4.052, 10.083, 11.192]]}, "run_times": ["melt and quench of 2 cells with the learned potential PET-MAD, 64 runs (162 atoms): 3,599 to 6,695 s each on 4 vCPUs (AMD EPYC, Intel Xeon).", "r²SCAN relaxation, 128 runs (162 atoms): 122 to 796 s each on 16 vCPUs (AMD EPYC, Intel Xeon).", "HSE06 single point, 4 runs (162 atoms): 448 to 781 s each on 16 vCPUs (AMD EPYC, Intel Xeon)."]}